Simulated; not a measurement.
{"formula": "CaSn2O5", "space_group": "P-1", "property": "relaxed structure and formation energy", "method": {"name": "r²SCAN", "program": "dft", "known_error": "On oxides and halides in our tests, it missed measured formation enthalpies by 0.07 eV per atom and volumes by 1% on average. Its competing phases and elements may have used any of our builds. Put on one zero, their energies agreed within 0.13 meV per atom in nine of ten, but about one magnetic run in fifty ended in another state."}, "notes": ["A learned potential took the relaxation's first steps, and DFT finished it. No distortion of lower symmetry was looked for, except any that an order of spins or orbitals brings, so the crystal may be unstable against one.", "The values with spin–orbit coupling rest on a further run, with no atom moved. All the others leave it out.", "The hull is built from a list of measured and predicted phases of these elements, in the same method. Most of those were relaxed by a learned potential and then loosely by DFT, which in a few left the potential's cell as it was.", "A label such as Sn1 counts that element's sites, in the structure's order.", "The formation energy is relative to fcc Ca, grey Sn and O₂ molecules.", "The gap of an oxide of Zn, Cd, In or tetravalent Sn in r²SCAN is often half the real one."], "values": {"formation_energy_eV_per_atom": -2.195, "energy_above_hull_meV_per_atom": 68, "cohesive_energy_eV_per_atom": 5.05, "band_gap_eV": 2.5, "gap_is_direct": false, "least_direct_gap_eV": 2.66, "density_g_per_cm3": 5.66, "volume_Å3_per_atom": 13.11, "magnetic_order": "none", "formation_energy_with_spin_orbit_eV_per_atom": -2.189, "band_gap_with_spin_orbit_eV": 2.5, "least_direct_gap_with_spin_orbit_eV": 2.66, "dimensions_of_bonding": 3, "is_polar": false, "nearest_neighbours_Å": {"Sn–O": 1.99, "Ca–O": 2.2}, "neighbours": {"Ca": "6 O at 2.20 to 2.53 Å [CaO₆ octahedron, uneven bonds, angles 70 to 114°; 1 more O at 3.17 Å]", "Sn1 and Sn2": "6 O at 2.01 to 2.14 Å [SnO₆ octahedron, angles 79 to 101°]", "Sn3": "6 O (5 at 1.99 to 2.21 and 1 at 2.59 Å)", "O1": "2 Sn at 2.00 and 2.01 Å and 1 Ca at 2.20 Å", "O2": "3 Sn (1 at 2.13, 1 at 2.14 and 1 at 2.21 Å) and 1 Ca at 2.41 Å", "O3": "2 Sn at 2.01 and 2.06 Å (142° apart) and 2 Ca at 2.38 and 2.53 Å", "O4": "2 Sn at 1.99 and 2.07 Å and 1 Ca at 2.28 Å", "O5": "3 Sn (1 at 2.04, 1 at 2.06 and 1 at 2.59 Å) and 1 Ca at 2.30 Å"}, "shortest_distances_of_other_pairs_Å": {"Ca–Sn": 3.16, "Sn–Sn": 3.26, "Ca–Ca": 4.0}, "lowest_mixture_of_other_formulas": [{"formula": "CaSnO3", "space_group": "Pnma", "share_of_atoms": 0.625, "formation_energy_eV_per_atom": -2.5, "structure_is_from": "the Materials Project"}, {"formula": "SnO2", "space_group": "P4_2/mnm", "share_of_atoms": 0.375, "formation_energy_eV_per_atom": -1.869, "structure_is_from": "the Materials Project"}], "energy_above_that_mixture_meV_per_atom": 68}, "structure": {"cell": {"a": 5.417, "b": 6.108, "c": 7.461, "alpha": 108.29, "beta": 92.13, "gamma": 114.24}, "sites": [["Ca", "2i", 0.3464, 0.7024, 0.2499], ["Sn", "1a", 0, 0, 0], ["Sn", "1b", 0, 0, 0.5], ["Sn", "2i", 0.3706, 0.7363, 0.7628], ["O", "2i", 0.0256, 0.669, 0.871], ["O", "2i", 0.2032, 0.0309, 0.2626], ["O", "2i", 0.263, 0.8581, 0.5656], ["O", "2i", 0.3036, 0.371, 0.6477], ["O", "2i", 0.407, 0.1786, 0.9767]], "relaxed_in": "r²SCAN", "before_relaxation": {"source": "a guess, made by putting other elements into another crystal's structure, and relaxing or resizing it with learned potentials", "space_group": "P-1", "cell": {"a": 5.403, "b": 6.137, "c": 7.44, "alpha": 108.68, "beta": 92.45, "gamma": 113.75}, "sites": [["Ca", "2i", 0.3441, 0.7046, 0.2461], ["Sn", "1a", 0, 0, 0], ["Sn", "1b", 0, 0, 0.5], ["Sn", "2i", 0.3676, 0.7336, 0.7618], ["O", "2i", 0.0233, 0.6678, 0.8717], ["O", "2i", 0.2061, 0.0344, 0.2643], ["O", "2i", 0.2603, 0.8548, 0.5641], ["O", "2i", 0.2997, 0.3682, 0.6552], ["O", "2i", 0.4057, 0.1731, 0.9751]]}}, "notes_on_the_results": {"notes": ["Through its 6 O, Ca shares a face with 1 Sn, edges with 1 Ca and 2 Sn, and corners with 7 Sn. Through its 6 O, Sn1 shares edges with 4 Sn, and corners with 6 Ca and 2 Sn (Sn–O–Sn 122°). Through its 6 O, Sn2 shares edges with 4 Ca, and corners with 8 Sn (Sn–O–Sn 122 to 143°). Through its 6 O, Sn3 shares a face with 1 Ca, edges with 3 Sn, and corners with 4 Ca and 3 Sn (Sn–O–Sn 134 to 143°).", "Learned potentials relaxed some other structures of this formula and put them higher, and DFT didn't calculate them, so one may still be lower. The nearest are in space groups Cmcm and C2/c, and are estimated to lie about 35 and 65 meV per atom higher.", "The relaxed crystal is itself among the listed phases, one built by analogy.", "No moments survive from a start with parallel spins.", "The band gap is indirect, from a point near k = (0.05, 0.52, −0.33) to Γ. The least direct gap lies at Γ. Here k is in the reciprocal axes of the conventional cell."]}, "run_times": {"relaxation_and_ground_state": ["The learned potential PET-MAD, first guess at the structure, which DFT may not use (16 atoms): 12 s on 4 vCPUs (Intel Xeon).", "r²SCAN single point, 2 runs (16 atoms): 10 s (60 k-points, spin-polarised) and 11 s (192 k-points) on 16 vCPUs (AMD EPYC).", "r²SCAN single point (16 atoms, 48 k-points): 12 s on 4 vCPUs (AMD EPYC).", "r²SCAN relaxation (16 atoms, 60 k-points, 5 steps): 6 s on 16 vCPUs (AMD EPYC).", "r²SCAN single point with band energies, 2 runs (16 atoms, 60 k-points): 8 s (bands at 44 k-points) and 13 s (bands at 190 k-points) on 16 vCPUs (AMD EPYC).", "r²SCAN single point with band energies (16 atoms, 60 k-points, bands at 15 k-points): 13 s on 4 vCPUs (AMD EPYC).", "r²SCAN+SOC single point with band energies (16 atoms, 48 k-points, bands at 14 k-points): 18 s on 16 vCPUs (AMD EPYC).", "Together these used 20 vCPU-minutes."]}}